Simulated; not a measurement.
{"formula": "Ca3Ce2HfN6", "space_group": "C2/m", "property": "relaxed structure and formation energy", "method": {"name": "r²SCAN", "program": "dft", "known_error": "On compounds other than oxides and halides in our tests, it missed measured formation enthalpies by 0.06 eV per atom and volumes by 1.6% on average. Its competing phases and elements may have used any of our builds. Put on one zero, their energies agreed within 0.13 meV per atom in nine of ten, but about one magnetic run in fifty ended in another state."}, "notes": ["A learned potential took the relaxation's first steps, and DFT finished it. No distortion of lower symmetry was looked for, except any that an order of spins or orbitals brings, so the crystal may be unstable against one.", "The values with spin–orbit coupling rest on a further run, with no atom moved. All the others leave it out.", "The hull is built from a list of measured and predicted phases of these elements, in the same method. Most of those were relaxed by a learned potential and then loosely by DFT, which in a few left the potential's cell as it was.", "In our tests the cohesive energies of 22 transition metals missed by 0.4 eV per atom on average, and a compound carries its elements' errors in proportion.", "A label such as Ca1 counts that element's sites, in the structure's order.", "The formation energy is relative to fcc Ca, fcc Ce, hcp Hf and N₂ molecules.", "Our list of phases has no other structure of this formula, so none was compared.", "The gap in r²SCAN is typically 20 to 30% too narrow, by our tests."], "structure": {"cell": {"a": 6.009, "b": 10.416, "c": 5.995, "beta": 109.49}, "sites": [["Ca", "2a", 0, 0, 0], ["Ca", "4g", 0, 0.3374, 0], ["Ce", "4h", 0, 0.167, 0.5], ["Hf", "2d", 0, 0.5, 0.5], ["N", "4i", 0.2556, 0, 0.717], ["N", "8j", 0.2309, 0.3419, 0.7191]], "relaxed_in": "r²SCAN", "before_relaxation": {"source": "a calculated one from the Alexandria database", "space_group": "C2/m", "cell": {"a": 6.031, "b": 10.457, "c": 6.02, "beta": 109.47}, "sites": [["Ca", "2a", 0, 0, 0], ["Ca", "4g", 0, 0.3375, 0], ["Ce", "4h", 0, 0.167, 0.5], ["Hf", "2d", 0, 0.5, 0.5], ["N", "4i", 0.2553, 0, 0.7161], ["N", "8j", 0.2307, 0.3419, 0.7182]]}}, "values": {"formation_energy_eV_per_atom": -1.604, "energy_above_hull_meV_per_atom": 16, "cohesive_energy_eV_per_atom": 5.71, "band_gap_eV": 1.58, "gap_is_direct": false, "least_direct_gap_eV": 1.62, "density_g_per_cm3": 6.23, "volume_Å3_per_atom": 14.74, "magnetic_order": "none", "formation_energy_with_spin_orbit_eV_per_atom": -1.606, "band_gap_with_spin_orbit_eV": 1.53, "least_direct_gap_with_spin_orbit_eV": 1.58, "dimensions_of_bonding": 3, "is_polar": false, "nearest_neighbours_Å": {"Hf–N": 2.26, "Ce–N": 2.4, "Ca–N": 2.5}, "neighbours": {"Ca1": "6 N (4 at 2.52 and 2 at 2.64 Å) [CaN₆ octahedron, angles 82 to 98°]", "Ca2": "6 N (2 at 2.50, 2 at 2.51 and 2 at 2.67 Å) [CaN₆ octahedron, angles 82 to 96°]", "Ce": "6 N at 2.40 Å, 6 Ca (2 at 3.46, 2 at 3.47 and 2 at 3.48 Å), 3 Ce (2 at 3.47 and 1 at 3.48 Å) and 3 Hf at 3.47 Å [CeN₆ octahedron, angles 81 to 96°]", "Hf": "6 N (2 at 2.26 and 4 at 2.27 Å), 6 Ca (4 at 3.44 and 2 at 3.46 Å) and 6 Ce at 3.47 Å [HfN₆ octahedron, angles 87 to 93°]", "N1": "1 Hf at 2.26 Å, 2 Ce at 2.40 Å and 3 Ca (2 at 2.50 and 1 at 2.64 Å)", "N2": "1 Hf at 2.27 Å, 2 Ce at 2.40 Å and 3 Ca (1 at 2.51, 1 at 2.52 and 1 at 2.67 Å)"}, "shortest_distances_of_other_pairs_Å": {"Ca–Ca": 3.39}, "lowest_mixture_of_other_formulas": [{"formula": "CaCeN2", "space_group": "R-3m", "share_of_atoms": 0.667, "formation_energy_eV_per_atom": -1.522, "structure_is_by_analogy": true}, {"formula": "CaHfN2", "space_group": "R-3m", "share_of_atoms": 0.333, "formation_energy_eV_per_atom": -1.818, "structure_is_from": "the Materials Project"}], "energy_above_that_mixture_meV_per_atom": 16}, "notes_on_the_results": {"notes": ["Through its 6 N, each Ca shares edges with 6 Ca, 4 Ce and 2 Hf, and corners with 4 Ce and 2 Hf. Through its 6 N, Ce shares edges with 6 Ca, 3 Ce and 3 Hf, and corners with 6 Ca. Through its 6 N, Hf shares edges with 6 Ca and 6 Ce, and corners with 6 Ca.", "No moments survive from a start with parallel spins.", "The band gap is indirect, from the zone-boundary point k = (0, 1, 0) to a point near k = (0.72, 0, −0.39). The least direct gap lies at the zone-boundary point k = (0, 1, 0). Here k is in the reciprocal axes of the conventional cell."]}, "run_times": {"relaxation_and_ground_state": ["The learned potential PET-MAD, first guess at the structure, which DFT may not use (12 atoms): 12 s on 4 vCPUs (AMD EPYC).", "r²SCAN single point, 3 runs (12 atoms): from 12 s (36 k-points) to 37 s (252 k-points) on 4 vCPUs (Intel Xeon), summing to 70 s.", "r²SCAN relaxation (12 atoms, 60 k-points, 5 steps): 22 s on 4 vCPUs (Intel Xeon).", "r²SCAN single point with band energies (12 atoms, 60 k-points, bands at 95 k-points): 13 s on 16 vCPUs (Intel Xeon).", "r²SCAN single point with band energies (12 atoms, 60 k-points, bands at 44 k-points): 22 s on 4 vCPUs (Intel Xeon).", "r²SCAN+SOC single point with band energies (12 atoms, 36 k-points, bands at 10 k-points): 11 s on 16 vCPUs (Intel Xeon).", "Together these used 15 vCPU-minutes."]}}